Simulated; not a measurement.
{"formula": "PrRu2P2", "space_group": "I4/mmm", "property": "Mössbauer parameters", "of": {"nucleus": "99Ru"}, "method": {"name": "r²SCAN", "program": "our DFT code", "known_error": "In our tests its isomer shifts missed 11 measured ones by 0.06 mm/s on average, of a range of 1.9."}, "notes": ["The parameters are for atoms at rest. Velocities are for the γ ray of 89.4 keV. The coupling is eQVzz, for the excited level's tabulated quadrupole moment Q of +231 mb (Stone, IAEA, INDC(NDS)-0833, 2021).", "The isomer shift is against Ru metal, from the density at the nucleus by a straight line that is fitted to the measured shifts of 11 sites. Four of those are complex ions, which we calculated in salts of our own choice. We haven't compared this nucleus's calculated couplings with measured ones. Any hyperfine field from the 4f moments of Pr is left out.", "The remaining notes are on the crystal's structure and ground state.", "Pr is calculated as trivalent, with its 4f electrons held in the core, so their moment and levels are left out. Its PAW file is pslibrary's, regenerated with an added f projector that was set by agreement with VASP."], "structure": {"cell": {"a": 4.025, "c": 10.658}, "sites": [["Pr", "2a", 0, 0, 0], ["Ru", "4d", 0, 0.5, 0.25], ["P", "4e", 0, 0, 0.3582]], "relaxed_in": "r²SCAN", "starting_structure": "a calculated one from the Materials Project"}, "values": {"sites": {"Ru": {"isomer_shift_mm_per_s": -0.42, "quadrupole_coupling_mm_per_s": 0.23, "Vzz_1e21_V_per_m2": 2.98, "asymmetry": 0, "Vzz_axis": "along c"}}}, "ground_state": {"method": "r²SCAN", "program": "our DFT code", "energy_above_hull_meV_per_atom": 0, "magnetic_order_without_4f_moments": "none"}, "notes_on_the_results": {"notes": ["By Löwdin's projections, Ru's d orbitals hold 7.51 electrons, and dxy + dx²−y² − (dxz + dyz)/2 − dz² is −0.19, with z along the axis of Vzz. These counts move charge from anions to cations, so they compare only between sites with like neighbours, and to about 0.03 electron. A positive imbalance makes Vzz more positive, but uneven p orbitals, which aren't counted, often outweigh it."]}, "run_times": {"this_property": ["Our DFT code, r²SCAN single point with electric field gradients, 2 runs (5 atoms): 10 s (2,048 k-points) and 21 s (4,608 k-points) on 4 vCPUs (AMD EPYC).", "Our DFT code, r²SCAN single point (5 atoms, 972 k-points): 10 s on 4 vCPUs (AMD EPYC).", "Together these used 2.7 vCPU-minutes."]}}